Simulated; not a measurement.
{"formula": "Ce2Sb", "space_group": "I4/mmm", "property": "magnetic moments under pressure", "method": {"name": "r²SCAN+rVV10, from cells of slightly less and more volume with the shape and atoms relaxed, at 0 K", "program": "dft", "known_error": "In our tests of r²SCAN on three strongly magnetic metals, the net moment's fall with pressure was within 12% of the measured one in two of them, but three times too small in YFe₂, and in 29 crystals whose d ln m/d ln V was 1 or more, another meta-GGA found no magnetic order in half, and typically differed by a factor of two in the rest."}, "notes": ["The values leave out spin–orbit coupling.", "The remaining notes are on the crystal's structure and ground state.", "r²SCAN leaves the 4f electron of trivalent Ce at the Fermi level, which can make an insulator a metal. A partly filled 4f shell has several states in r²SCAN, and a calculation can end in one that is up to 0.1 eV per atom above the lowest.", "r²SCAN+rVV10 can give a metal moments that are too large, or that the real one lacks, and can choose the wrong order."], "caution": "Some of these results are doubtful; see the notes after them.", "structure": {"cell": {"a": 4.482, "c": 18.111}, "sites": [["Ce", "4c", 0, 0.5, 0], ["Ce", "4e", 0, 0, 0.18], ["Sb", "4e", 0, 0, 0.3637]], "relaxed_in": "r²SCAN+rVV10", "starting_structure": "a measured one from the Crystallography Open Database"}, "values": {"log_moment_slope_with_log_volume": 1.16, "hydrostatic_bulk_modulus_GPa": 51.8}, "ground_state": {"method": "r²SCAN+rVV10", "program": "dft", "energy_above_hull_meV_per_atom": 0, "magnetic_order": "ferrimagnetic"}, "notes_on_the_results": {"notes": ["With 2% less and more volume (steps of 0.02 in ln V), and the shape and atoms relaxed, in the same magnetic order, the pressure changes by +1.09 and −0.98 GPa, which is a bulk modulus of 51.8 GPa. Each 1% of volume changes a by 0.37% and c by 0.27%.", "The integral of the spin density's size, which is 0.94 μB per atom, changes by −2.14% when squeezed and by +2.49% when stretched, so d ln m/d ln V is 1.16. The net moment changes by +0.048 and −0.056 μB per formula unit.", "A small strain leads to a lower energy, so the structure may be unstable, and these results are for it with its symmetry kept.", "The remaining notes are on the crystal's structure and ground state.", "A further run with spin–orbit coupling ended with markedly other moments than the ground state's, which may or may not be the coupling's doing."]}, "run_times": {"this_property": ["r²SCAN+rVV10 relaxation in a fixed cell, 7 runs (6 atoms, 512 k-points, spin-polarised): from 77 s (1 step) to 2.8 min (3 steps) on 16 vCPUs (AMD EPYC), summing to 14 min."]}}